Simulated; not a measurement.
{"material": "W(110) on PbO(001) (litharge structure)", "family": "metal films on ceramics with which they would react", "design": {"metal": "W(110)", "substrate": "PbO(001)"}, "interface": "W(110) on PbO(001) (litharge structure)", "metal_structure": "bcc", "model": "A clean film on a clean face, at 0 K. It is strained to a common cell with at least six of its atoms to a layer, and never to a smaller one or a multiple of that, even where the two lattices match, so it usually meets the face at many different sites. The work of adhesion is the work to part them, or twice the metal's surface energy if that is less. The contact angle follows from it by the Young–Dupré equation.", "method": "r²SCAN+rVV10 with PAW at 450 eV, in the DFT code. The learned potential PET-MAD searched for the face's reconstruction and the film's placing, and DFT relaxed the lowest that it found, with the ceramic's lower half held and the film's outer layers rigid. There is no dipole correction. Each material's crystal and surface energy, and an insulator's band edges, were calculated once beforehand, and aren't among this design's timed runs.", "check_against_measurements": {"summary": "This method failed its check. On 45 pairs that would react, changes in the work of adhesion were 1.3 J/m² from those of liquid drops, mostly read at second hand, where 0.45 was allowed and predicting none gives 0.94. Under half of the large changes had the right sign. The drops' works were divided by 0.78, for temperature. A real drop lies on the products of its reaction, while this film lies on the unreacted crystal. The angle was not scored, and the height and any barrier are unchecked.", "properties": {}}, "warnings": ["A barrier below about 1 eV may be no barrier at all, since r²SCAN's Fermi level stops near its own conduction edge, which lies up to 0.8 eV below HSE06's.", "There is no spin–orbit coupling, which weakens the bonds of metallic bismuth, and lowers the conduction edge of a compound of lead or bismuth."], "work_of_adhesion_J_per_m2": 1.0, "work_to_part_J_per_m2": 1.0, "work_to_part_before_sides_relax_J_per_m2": 1.07, "work_to_part_by_PET_MAD_J_per_m2": 0.45, "given_back_as_sides_relax_J_per_m2": {"film": 0.02, "ceramic": 0.04}, "contact_angle_degrees": 138, "metal_surface_energy_J_per_m2": 3.91, "ceramic_surface_energy_mean_of_both_faces_J_per_m2": 0.19, "first_layer_above_highest_ceramic_atom_angstrom": 2.77, "first_layer_to_nearest_ceramic_atom": {"W–Pb": {"least_angstrom": 2.82, "mean_angstrom": 3.23, "film_atoms": 9, "film_atoms_near_the_least": 4, "near_means_within_angstrom": 0.35}, "W–O": {"least_angstrom": 3.88, "mean_angstrom": 4.11, "film_atoms": 9, "film_atoms_near_the_least": 6, "near_means_within_angstrom": 0.35}}, "in_the_top_angstrom_of_a_cell_of_the_bare_face": "1 Pb", "area_angstrom2": 63.3, "film_principal_strains": [0.0277, -0.0311], "angle_as_laid_between_film_shortest_in_plane_bond_and_face_shortest_repeat_degrees": 0.0, "k_mesh": [3, 3, 1], "electron_barrier_with_HSE06_edges_eV": 0.6, "ceramic_HSE06_gap_on_its_mesh_eV": 1.89, "barrier_range_over_the_middle_atoms_eV": 0.21, "barrier_definition": "The bulk's HSE06 conduction edge, lined up on the electrostatic potential at the slab's middle atoms, less the slab's r²SCAN+rVV10 Fermi level. The range is the span of those atoms' line-ups. That span is between single sites of a thin, relaxed slab, and isn't the mean's error. In 173 test designs the innermost atoms alone moved the mean by at most about 0.25 eV.", "bulk_HSE06_and_r2SCAN_edges_seconds_on_16_CPUs": 52, "crystals": ["PbO is indexed in P4/nmm, with a = 3.979 Å, c = 5.008 Å, as DFT relaxed it. It started from the Crystallography Open Database's entry 9012701, which PET-MAD relaxed first."], "structure_relaxed_by_PET_MAD": {"cell_angstrom": [[7.958, 0.0, 0.0], [0.0, 7.958, 0.0], [0.0, 0.0, 28.172]], "elements": ["Pb", "Pb", "Pb", "Pb", "O", "O", "O", "O", "O", "O", "O", "O", "Pb", "Pb", "Pb", "Pb", "Pb", "Pb", "Pb", "Pb", "O", "O", "O", "O", "O", "O", "O", "O", "Pb", "Pb", "Pb", "Pb", "W", "W", "W", "W", "W", "W", "W", "W", "W", "W", "W", "W", "W", "W", "W", "W", "W", "W", "W", "W", "W", "W", "W", "W", "W", "W", "W", "W", "W", "W", "W", "W", "W", "W", "W", "W"], "positions_angstrom": [[7.956, 1.99, 5.5], [7.956, 5.969, 5.5], [3.978, 1.99, 5.5], [3.978, 5.969, 5.5], [7.956, 0.002, 6.695], [7.956, 3.981, 6.695], [3.977, 0.002, 6.695], [3.977, 3.981, 6.695], [1.987, 1.991, 6.697], [1.987, 5.97, 6.697], [5.966, 1.991, 6.697], [5.966, 5.97, 6.697], [1.989, 0.0, 7.889], [1.989, 3.979, 7.889], [5.968, 0.0, 7.889], [5.968, 3.979, 7.889], [0.007, 1.982, 10.85], [-0.035, 5.981, 10.844], [3.973, 1.994, 10.899], [4.03, 5.972, 10.893], [7.926, 0.002, 12.049], [7.947, 3.982, 11.984], [3.998, 0.005, 12.096], [4.016, 3.984, 12.116], [1.982, 1.978, 12.125], [1.99, 5.988, 11.928], [5.972, 1.988, 12.018], [5.979, 5.978, 12.181], [1.965, 7.929, 13.237], [1.967, 4.017, 13.226], [5.977, 7.989, 13.276], [6.008, 3.951, 13.271], [4.335, 2.772, 16.03], [1.685, 1.891, 16.031], [7.004, 1.011, 15.991], [4.341, 5.434, 16.038], [1.701, 4.539, 15.96], [6.976, 3.67, 15.964], [4.351, 0.119, 16.013], [1.691, 7.192, 15.96], [7.014, 6.306, 16.029], [5.672, 1.899, 18.185], [3.006, 0.994, 18.193], [0.36, 0.127, 18.2], [5.668, 4.546, 18.198], [3.018, 3.653, 18.203], [0.373, 2.779, 18.192], [5.67, 7.204, 18.193], [3.014, 6.3, 18.193], [0.356, 5.434, 18.189], [4.341, 2.774, 20.436], [1.688, 1.89, 20.436], [6.993, 1.006, 20.436], [4.341, 5.427, 20.436], [1.688, 4.543, 20.436], [6.993, 3.659, 20.436], [4.341, 0.122, 20.436], [1.688, 7.196, 20.436], [6.993, 6.311, 20.436], [5.667, 1.89, 22.672], [3.014, 1.006, 22.672], [0.362, 0.122, 22.672], [5.667, 4.543, 22.672], [3.014, 3.659, 22.672], [0.362, 2.774, 22.672], [5.667, 7.196, 22.672], [3.014, 6.311, 22.672], [0.362, 5.427, 22.672]]}, "structure_relaxed_by_DFT": {"cell_angstrom": [[7.958, 0.0, 0.0], [0.0, 7.958, 0.0], [0.0, 0.0, 28.172]], "elements": ["Pb", "Pb", "Pb", "Pb", "O", "O", "O", "O", "O", "O", "O", "O", "Pb", "Pb", "Pb", "Pb", "Pb", "Pb", "Pb", "Pb", "O", "O", "O", "O", "O", "O", "O", "O", "Pb", "Pb", "Pb", "Pb", "W", "W", "W", "W", "W", "W", "W", "W", "W", "W", "W", "W", "W", "W", "W", "W", "W", "W", "W", "W", "W", "W", "W", "W", "W", "W", "W", "W", "W", "W", "W", "W", "W", "W", "W", "W"], "positions_angstrom": [[7.956, 1.99, 5.5], [7.956, 5.969, 5.5], [3.978, 1.99, 5.5], [3.978, 5.969, 5.5], [7.956, 0.002, 6.695], [7.956, 3.981, 6.695], [3.977, 0.002, 6.695], [3.977, 3.981, 6.695], [1.987, 1.991, 6.697], [1.987, 5.97, 6.697], [5.966, 1.991, 6.697], [5.966, 5.97, 6.697], [1.989, 0.0, 7.889], [1.989, 3.979, 7.889], [5.968, 0.0, 7.889], [5.968, 3.979, 7.889], [0.196, 2.018, 10.683], [0.123, 6.016, 10.678], [4.099, 2.029, 10.828], [4.202, 6.005, 10.824], [8.133, 0.037, 11.839], [8.127, 4.02, 11.802], [4.155, 0.039, 12.071], [4.16, 4.017, 12.072], [2.122, 2.019, 12.065], [2.143, 6.007, 11.803], [6.152, 2.024, 11.828], [6.171, 6.03, 12.072], [2.097, 7.928, 13.122], [2.076, 4.073, 13.12], [6.217, 8.063, 13.138], [6.23, 3.972, 13.129], [4.207, 2.751, 15.951], [1.572, 1.868, 15.916], [6.877, 0.984, 15.858], [4.248, 5.408, 15.953], [1.614, 4.51, 15.87], [6.846, 3.647, 15.874], [4.234, 0.099, 15.946], [1.589, 7.172, 15.862], [6.889, 6.286, 15.917], [5.554, 1.875, 18.091], [2.902, 0.981, 18.096], [0.253, 0.101, 18.085], [5.558, 4.526, 18.102], [2.904, 3.633, 18.102], [0.25, 2.745, 18.076], [5.562, 7.18, 18.096], [2.909, 6.283, 18.092], [0.253, 5.414, 18.076], [4.232, 2.754, 20.337], [1.579, 1.87, 20.337], [6.884, 0.986, 20.337], [4.232, 5.407, 20.337], [1.579, 4.522, 20.337], [6.884, 3.638, 20.337], [4.232, 0.101, 20.337], [1.579, 7.175, 20.337], [6.884, 6.291, 20.337], [5.558, 1.87, 22.572], [2.905, 0.986, 22.572], [0.253, 0.101, 22.572], [5.558, 4.522, 22.572], [2.905, 3.638, 22.572], [0.253, 2.754, 22.572], [5.558, 7.175, 22.572], [2.905, 6.291, 22.572], [0.253, 5.407, 22.572]]}, "notes_on_the_results": {"warnings": ["The ceramic's top, from which the height is taken, is at its highest Pb, and 0.21 Å above the bare face's. Of the atoms in its outer 1 Å, 4 of 4 Pb have risen by 0.19 to 0.21 Å and 4 of 4 O have risen by 0.33 to 0.34 Å.", "The ceramic itself would cleave for less than the work of adhesion, at 0.38 J/m².", "By PET-MAD's energies of known phases, these two would react, by 0.27 eV an atom. This is their contact before any new phase has grown."]}, "run_times": ["search of a film's placings with PET-MAD (68 atoms): 41 s on 16 vCPUs (AMD EPYC).", "r²SCAN+rVV10 relaxation of a slab, 5 runs (32 to 68 atoms): 26 to 205 s each on 16 vCPUs (Intel Xeon).", "r²SCAN+rVV10 levels of a slab (68 atoms): 52 s on 16 vCPUs (Intel Xeon)."]}